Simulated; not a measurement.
{"formula": "Mg3Ga2Al2", "space_group": "Immm", "property": "orbital make-up of the electronic states", "method": {"name": "r²SCAN, with Löwdin's projections of the states", "program": "our DFT code", "known_error": "In our tests on 61 crystals, our DFT code and VASP agreed within 0.05 eV on a centre and 1 point on a share nine times in ten, but another choice of orbitals often changes a share by 10 to 60% of itself, and typically moves a centre by 0.1 eV, or by 0.3 for an early metal's d and 0.7 for a metal's p."}, "notes": ["Our DFT code projects the states on free atoms' orbitals, made orthogonal by Löwdin's method, and our own script averages over energy, so counts and shares are approximate.", "A shell's centre is the mean energy of the middle 80% of its filled states, over all its element's atoms, and its marks are the means around their 10% and 90% points. Its count includes its share of the bonds, so a formally empty shell has one too.", "Energies are from the Fermi level, and states are counted down to −17 eV. A shell may have gaps between its marks, so its centre is a mean and needn't be a level. Weight in a distant band can pull a mark far out, and the centre too.", "Densities of states are of both spins, and are converged to about 5%, except beside narrow peaks and in dips. Those at the Fermi level are averaged over about 0.1 eV, so beside a steep edge they take in its tail.", "The rest of the states lies in shells that aren't named, such as most elements' outer s, or in no orbital, as between the atoms. Most metals' empty p shells aren't projected on, so their neighbours' counts and shares take in part of that weight."], "structure": {"cell": {"a": 3.095, "b": 4.479, "c": 18.791}, "sites": [["Mg", "2a", 0, 0, 0], ["Mg", "4j", 0.5, 0, 0.2964], ["Ga", "4j", 0.5, 0, 0.1451], ["Al", "4i", 0, 0, 0.4299]], "relaxed_in": "r²SCAN", "starting_structure": "a calculated one from the Alexandria database"}, "values": {"filled_shells": {"Ga 4s": {"electrons_per_atom": 1.4, "centre_eV": -6.17, "lower_mark_eV": -9.3, "upper_mark_eV": -1.4}, "Ga 4p": {"electrons_per_atom": 2.8, "centre_eV": -3.2, "lower_mark_eV": -7.0, "upper_mark_eV": -0.7}, "Al 3p": {"electrons_per_atom": 2.5, "centre_eV": -3.68, "lower_mark_eV": -7.9, "upper_mark_eV": -0.7}}, "states_at_the_fermi_level_per_eV_per_atom": 0.33, "mean_states_per_eV_per_atom_in_ranges_from_the_fermi_level": {"−1.5 to 0 eV": 0.35, "−0.3 to 0 eV": 0.33, "0 to 0.3 eV": 0.32, "0 to 1.5 eV": 0.36}, "shares_at_the_fermi_level_percent": {"Ga 4p": 33, "Al 3p": 30, "Ga 4s": 9, "the rest": 29}, "states_at_the_fermi_level_per_eV_per_atom_of_its_element": {"Ga 4s": 0.1, "Ga 4p": 0.37, "Al 3p": 0.34}}, "ground_state": {"method": "r²SCAN", "program": "our DFT code", "energy_above_hull_meV_per_atom": 59, "magnetic_order": "none"}, "notes_on_the_results": {"notes": ["Within 1.5 eV of the Fermi level the density of states, per eV and atom and averaged over about 0.1 eV, is highest (0.42) at +1.45 eV. Within 1.5 eV of the Fermi level it is lowest (0.31) at +0.05 eV."]}, "run_times": {"this_property": ["Our DFT code, r²SCAN single point with density of states (7 atoms, 12×12×12 k-mesh, 21×21×21 k-mesh for the density of states): 35 s on 16 vCPUs (AMD EPYC)."]}}